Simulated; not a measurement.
{"formula": "La3Y5S8", "space_group": "R-3m", "property": "relaxed structure and formation energy", "method": {"name": "r²SCAN", "program": "dft", "known_error": "On compounds other than oxides and halides in our tests, it missed measured formation enthalpies by 0.06 eV per atom and volumes by 1.6% on average. Its competing phases and elements may have used any of our builds. Put on one zero, their energies agreed within 0.13 meV per atom in nine of ten, but about one magnetic run in fifty ended in another state."}, "notes": ["A learned potential took the relaxation's first steps, and DFT finished it. No distortion of lower symmetry was looked for, except any that an order of spins or orbitals brings, so the crystal may be unstable against one.", "The hull is built from a list of measured and predicted phases of these elements, in the same method. Most of those were relaxed by a learned potential and then loosely by DFT, which in a few left the potential's cell as it was.", "In our tests the cohesive energies of 22 transition metals missed by 0.4 eV per atom on average, and a compound carries its elements' errors in proportion.", "The states at the Fermi level are averaged over about 0.1 eV.", "A label such as Y1 counts that element's sites, in the structure's order.", "The formation energy is relative to double hcp La, hcp Y (ferromagnetic in r²SCAN, unlike the real metal; the moments lower that metal by about 40 meV per Y atom) and orthorhombic S₈.", "Our list of phases has no other structure of this formula, so none was compared."], "values": {"formation_energy_eV_per_atom": -2.32, "energy_above_hull_meV_per_atom": 12, "cohesive_energy_eV_per_atom": 5.82, "band_gap_eV": 0.0, "states_at_fermi_level_per_eV_per_atom": 0.48, "unenhanced_sommerfeld_coefficient_mJ_per_K2_per_mol_of_atoms": 1.12, "density_g_per_cm3": 5.11, "volume_Å3_per_atom": 22.72, "magnetic_order": "none", "dimensions_of_bonding": 3, "is_polar": false, "nearest_neighbours_Å": {"Y–S": 2.75, "La–S": 2.91}, "neighbours": {"La": "6 S (4 at 2.91 and 2 at 2.92 Å), 4 La at 3.98 Å and 8 Y (2 at 3.98 and 6 at 4.03 Å) [LaS₆ octahedron, angles 86 to 94°]", "Y1": "6 S at 2.83 Å [YS₆ octahedron]", "Y2": "6 S at 2.84 Å [YS₆ octahedron, angles 86 to 94°]", "Y3": "6 S at 2.75 Å [YS₆ octahedron]", "S1": "3 Y at 2.75 Å and 3 La at 2.92 Å", "S2": "4 Y (2 at 2.75, 1 at 2.83 and 1 at 2.84 Å) and 2 La at 2.91 Å"}, "shortest_distances_of_other_pairs_Å": {"Y–Y": 3.98}, "lowest_mixture_of_other_formulas": [{"formula": "LaY2S3", "space_group": "P-3m1", "share_of_atoms": 0.75, "formation_energy_eV_per_atom": -2.325, "structure_is_from": "OQMD"}, {"formula": "LaYS2", "space_group": "R-3m", "share_of_atoms": 0.25, "formation_energy_eV_per_atom": -2.354, "structure_is_by_analogy": true}], "energy_above_that_mixture_meV_per_atom": 12}, "structure": {"cell": {"a": 7.959, "c": 19.874}, "sites": [["La", "9d", 0.5, 0, 0.5], ["Y", "3a", 0, 0, 0], ["Y", "3b", 0, 0, 0.5], ["Y", "9e", 0.5, 0, 0], ["S", "6c", 0, 0, 0.2571], ["S", "18h", 0.1622, 0.8378, 0.5881]], "relaxed_in": "r²SCAN", "before_relaxation": {"source": "a calculated one from the Alexandria database", "space_group": "R-3m", "cell": {"a": 7.999, "c": 19.74}, "sites": [["La", "9d", 0.5, 0, 0.5], ["Y", "3a", 0, 0, 0], ["Y", "3b", 0, 0, 0.5], ["Y", "9e", 0.5, 0, 0], ["S", "6c", 0, 0, 0.2566], ["S", "18h", 0.1625, 0.8375, 0.5876]]}}, "notes_on_the_results": {"notes": ["Through its 6 S, La shares edges with 4 La and 8 Y, and corners with 6 Y. Through their 6 S, Y1 and Y2 each share edges with 6 La and 6 Y, and corners with 6 Y (Y–S–Y 175°). Through its 6 S, Y3 shares edges with 4 La and 8 Y, and corners with 6 La.", "The relaxed crystal is itself among the listed phases, one from Alexandria.", "No lower state came from starting with parallel or opposed spins."]}, "run_times": {"relaxation_and_ground_state": ["The learned potential PET-MAD, first guess at the structure, which DFT may not use (16 atoms): 11 s on 4 vCPUs (AMD EPYC).", "r²SCAN single point, 6 runs (16 atoms): from 11 s (128 k-points, light settings) to 23 s (98 k-points, spin-polarised, light settings) on 4 vCPUs (AMD EPYC), summing to 96 s.", "r²SCAN single point, 6 runs: from 9 s (16 atoms, 320 k-points) to 53 s (32 atoms, 64 k-points, spin-polarised, light settings) on 16 vCPUs (AMD EPYC), summing to 2.6 min.", "r²SCAN relaxation, 2 runs (16 atoms): 11 s (320 k-points, 4 steps) and 12 s (5×5×5 k-mesh, 5 steps) on 16 vCPUs (AMD EPYC).", "r²SCAN single point with band energies (16 atoms, 5×5×5 k-mesh, bands at 90 k-points): 12 s on 16 vCPUs (AMD EPYC).", "Together these used 58 vCPU-minutes."]}}